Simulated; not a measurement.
{"formula": "EuGa2Si2O8", "space_group": "P-3", "property": "band gap", "method": {"name": "HSE06, without phonons or spin–orbit coupling", "program": "our DFT code", "known_error": "In our tests on three rock-salt chalcogenides of divalent europium, HSE06's gap was 1 to 1.5 eV narrower than the measured one, and we have no test on its other compounds."}, "notes": ["The least direct gap is taken within one spin.", "With divalent europium this gap depends on the code: VASP's is usually about 0.3 eV narrower than our DFT code's.", "HSE06 with spin–orbit coupling isn't set up here for magnets.", "The remaining notes are on the crystal's structure and ground state.", "r²SCAN can make the volume of a compound of divalent Eu 5% too small.", "r²SCAN can choose the wrong magnetic order in a metal."], "caution": "The crystal's structure or ground state is in some doubt; see the notes after the results.", "values": {"band_gap_eV": 2.15, "gap_type": "indirect, but nearly direct", "valence_top_at": "L", "conduction_bottom_at": "Γ", "least_direct_gap_eV": 2.17, "least_direct_gap_at": "Γ", "band_gap_with_spin_orbit_eV": null}, "structure": {"cell": {"a": 5.247, "c": 7.74}, "sites": [["Eu", "1a", 0, 0, 0], ["Ga", "2d", "1/3", "2/3", 0.2914], ["Si", "2d", "1/3", "2/3", 0.7255], ["O", "2d", "1/3", "2/3", 0.5208], ["O", "6g", 0.0199, 0.4041, 0.8024]], "relaxed_in": "r²SCAN", "starting_structure": "a calculated one, made by putting other elements into a structure from the Materials Project or the Crystallography Open Database and relaxing it with the learned potential PET-OMat"}, "ground_state": {"method": "r²SCAN", "program": "our DFT code", "energy_above_hull_meV_per_atom": 1, "band_gap_eV": 0.0, "magnetic_order": "ferromagnetic", "kind_of_order_is_decided_in_this_method": false}, "notes_on_the_results": {"notes": ["Both edges belong to the majority spin.", "The structure was relaxed as a metal's, since r²SCAN leaves it no gap.", "The remaining notes are on the crystal's structure and ground state.", "Going by its formulas, the lowest mixture of competing phases holds more trivalent Eu than the crystal does. r²SCAN binds that ion too weakly, and so puts the crystal too low against that mixture.", "The magnetic order is undecided, since the lowest states are too close to rank with confidence.", "r²SCAN puts europium's filled 4f states too high, which often closes a gap, and then makes its magnetic order unreliable. In that functional the crystal's electrons nearly fill whole bands, so the real one may well be a semiconductor."]}, "run_times": {"this_property": ["Our DFT code, HSE06 single point with band energies (13 atoms, 81 k-points, bands at 3 k-points, spin-polarised): 81 s on 16 vCPUs (Intel Xeon)."]}}